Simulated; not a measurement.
{"subject": "4H-SiC with B on 2.08% of the C sites (1.0×10²¹ cm⁻³)", "series": ["Dopants on 2.08% of the C sites of 4H-SiC (1.0×10²¹ cm⁻³)", "B on C in 4H-SiC"], "host": {"name": "4H-SiC", "space_group": "P6_3mc", "conventional_vectors_ang": {"a": [1.539, -2.665, 0.0], "b": [-3.078, 0.0, 0.0], "c": [0.0, 0.0, -10.077]}, "about": "Its lattice was relaxed beforehand in our DFT code, with r²SCAN.", "conduction_edge_at": "M", "valence_edge_at": "Γ"}, "cell": {"about": "One neutral dopant in a periodic cell with the undoped lattice, so the dopants form an ordered array, all of them substitutional, with no pairs, clusters or compensating defects. It doesn't show whether so much can be dissolved, or how much of it would be active in a real sample. In particular, one neutral dopant can't form a negative DX centre by taking another's electron.", "formula": "Si48C47B", "nearest_dopants_apart_ang": 10.1, "vectors_ang": [[0.0, 0.0, -10.077], [-9.233, -5.331, 0.0], [-9.233, 5.331, 0.0]]}, "structure": {"method": "r²SCAN in VASP 6.6.1 (our patched build), on a k-mesh of 3×3×3, through Γ, with our own optimiser. PBEsol first relaxed 12 starts with no symmetry in a cell of 72 atoms: the dopant on each of the 2 distinct sites, and on the best one or two, with its neighbours moved out or in, with a bond broken in either of two ways, and shaken. r²SCAN then relaxed the lowest few there, each with the symmetry that it nearly had, and the best once more with no symmetry and a bond stretched. The lowest, and up to three others that might be lower at this concentration, were then relaxed in this cell. A form with less symmetry is taken only if it's lower by about 0.03 eV. In r²SCAN, a dopant whose valence differs from the replaced atom's began with a moment, and unless one is given lost it, or was lower without it. A hybrid's own relaxation, which wasn't run, might trap a carrier that this leaves free.", "site": "C 2a, beside 4 Si (quasi-cubic)", "point_group": "3m", "keeps_the_site's_symmetry": true, "dopant's_move_ang": 0.0, "bonds_ang": ["Si 1.925", "Si 1.926", "Si 1.926", "Si 1.926"], "the_replaced_atom's_bonds_ang": ["Si 1.886", "Si 1.886", "Si 1.886", "Si 1.889"], "atoms_near_the_dopant_ang": ["B 0.000 0.000 0.000", "Si 0.000 0.000 -1.925", "Si -1.571 -0.907 0.647", "Si 0.000 1.814 0.647", "Si 1.571 -0.907 0.647", "C 0.000 -1.792 -2.536", "C -3.105 0.000 0.001", "C 1.552 -2.689 0.001", "C -1.552 -2.689 0.001", "C 1.552 2.689 0.001", "C 1.552 0.896 -2.536", "C -1.552 2.689 0.001", "C -1.552 0.896 -2.536", "C 3.105 0.000 0.001", "C -1.556 -0.898 2.548", "C 0.000 1.797 2.548", "C 1.556 -0.898 2.548", "Si 0.000 0.000 3.135", "Si 0.000 -3.550 0.633", "Si 3.074 1.775 0.633", "Si -3.074 1.775 0.633", "Si -3.076 0.001 -1.888", "Si 1.537 -2.665 -1.888", "Si -1.537 -2.665 -1.888", "Si 1.539 2.663 -1.888", "Si -1.539 2.663 -1.888", "Si 3.076 0.001 -1.888"], "other_forms": [{"energy_over_it_eV": 0.06, "site": "C 2b, beside 4 Si (hexagonal)", "point_group": "3m", "keeps_the_site's_symmetry": true, "dopant's_move_ang": 0.01, "bonds_ang": ["Si 1.926", "Si 1.931", "Si 1.931", "Si 1.931"], "moment_bohr_magnetons": 0.61}], "notes": ["Another site or form lies close, and the other methods might prefer it."]}, "lattice_strain": {"method": "r²SCAN in VASP 6.6.1 (our patched build): the doped cell's stress, less the undoped cell's and corrected for the plane waves' cutoff and the forces left on its atoms, over the host's stiffness. This is the strain that would free the cell, to first order, averaged over the dopant's orientations. It includes the free carriers' own effect. The bands below are at the undoped lattice, and the gap's further change is the undoped host's under this strain, in r²SCAN.", "known_error": "Against measured lattices, for 17 dopants in Si, Ge, diamond, GaAs, GaSb and two oxides, the median error in the strain over the dopants' density was 0.25 Å³, or 9%, with every sign right, which passed our check. In those oxides, Nb's in SrTiO₃ was 1% too large, and Sn's in In₂O₃ 37% too small. It has no layered host.", "mean_linear_strain_percent": 0.164, "by_axis_percent": {"across c": 0.145, "along c": 0.201}, "linear_strain_over_the_dopants'_density_ang3": 1.63, "gap's_further_change_eV": -0.006}, "bands": {"method": "Each method is a self-consistent run in VASP 6.6.1 (our patched build) on the structure above, with a Gaussian smearing of 0.08 eV and no spin–orbit coupling. Our own script unfolds its orbitals by projecting them on the host's Bloch states. A doped cell's band edge is where most of the weight of the host's edge state has gone, so the dopant's own states may lie in the gap beyond it. Where the dopant splits degenerate states, an edge or valley is the mean of those that fold onto one k-point of the cell. Changes are from the same cell with no dopant, and an edge's own shift is against the mean potential at the cores of the host's atoms beyond the dopant's neighbours. A share on an atom is that of the weight within all the atoms' spheres. Carriers count as free where over half of their orbital (or 35%, if that gives a whole number of them) lies on the host's few states nearest the edge, or nearly all on its nearest dozen, and the edge itself holds some. Two filled orbitals that share one such state evenly count as one. The plane waves reach 430 eV, with the PAW files B_GW, C_GW and Si_GW. The undoped host's Fermi surface for that many carriers comes from fine k-meshes of its primitive cell, in the same method, at 0 K, and gives the rigid bands' values. The unfolded band's shift and slope at 2 pairs of k-points then give the values with the dopant, and those with the same carriers in a uniform background in its place. Those points lie away from the array's Bragg planes, on HSE06's surface for the nearest of 0.5, 1, 2 or 3 carriers in the cell. An ordered array also slows an orbital just by mixing in the host's states that it folds nearby, as a random alloy wouldn't. So the slope is divided by that which the same mixture of up to 14 of the nearest would have in the rigid bands. The Fermi level and the edges keep the array's repulsion between those states, except among nearly level ones, whose mean is taken. The optical mass is ne²/ε₀ωp², with ωp unscreened, so a measured plasma edge lies lower by about √ε∞. It has no enhancement by phonons. None of these functionals has the carriers' dynamical screening, which narrows a real doped crystal's gap, and only the hybrid has part of their exchange. Levels are from the doped cell's valence edge, and their ranges are over the k-points that were run. The dopant's own are the states with over a quarter of their weight on it, within the energies that were looked at. For these levels, an edge that isn't well defined is taken as the undoped cell's, aligned by the potential at the cores, or, in a cell with no free carriers or partly filled band, as its lowest empty level, if that is higher.", "known_error": "The masses missed our check against measured plasma energies: for 10 pairs of host and dopant, HSE06's median error was 32%, and the meta-GGAs' 19 to 34%. In HSE06, Mo in In₂O₃ got no mass, and counts as a miss. P in Ge was within 1%, Sn in In₂O₃ about 10% too light, C in GaAs 45% too heavy, and Nb in SrTiO₃ 65% too light. Two labs' masses for Al in ZnO themselves differ by a factor of 1.8. The rise of the absorption edge, or of the Fermi level over the valence edge, missed our check: for 10 donors in oxides and GaN, HSE06's was always above the measured one, by a median of 0.24 eV, or 82%, and the meta-GGAs' by 0.23 to 0.29 eV. It had the right order in 39 of the 41 pairs of one lab's samples that differ by over 0.05 eV. The gap's narrowing by carriers missed our check: for Si in β-Ga₂O₃ and Zn in GaAs, HSE06 gave only about 12% of that inferred from measurements, and the meta-GGAs about 5%. Which of a dopant's carriers are bound, and its own levels, weren't checked against measurements, and one dopant in a cell can't be a mixture of charge states. Mo on 6.25% of In₂O₃'s In sites has no free electrons here in HSE06, though measured Mo-doped films have 2 to 5×10²⁰ cm⁻³. In our tests on F in ZnO and Al in Si, a cutoff of 620 eV with finer grids moved the meta-GGAs' change of gap, Fermi level and mass by at most 1%. For Al in 54 atoms of Si, a finer k-mesh moved HSE06's by 3%, 1% and under 1%. The array's shape matters. For 147 dopants in two shapes of cell, scaled to one concentration, r²SCAN's change of gap differed by a median of 0.012 eV (28% of it), and for one in ten by over 0.04 eV, or more than its own size. Between two shapes of cell, for 120 donors and acceptors in r²SCAN, the dopant's effect on the Fermi level differed by a median of 0.006 eV (2% of its depth), and for one in ten by over 0.04 eV (9%). Its effect on the mass differed by under 4% of the mass for nine in ten.", "HSE06, a screened hybrid": {"k_mesh": "2×2×2, shifted off Γ", "spin": "It was started with a moment, and the array's moments are all parallel. An edge's level is the two spins' mean.", "outcome": "The dopant mixes so strongly with the host's valence band that its holes are neither clearly free nor clearly bound, so they are given no number, Fermi level or mass.", "moment_bohr_magnetons": {"in_the_dopant's_sphere": 0.14, "in_its_neighbours'": 0.09}, "undoped_gap_eV": 3.136, "conduction_edge": {"shift_eV": 0.064, "weight_kept_percent": 99, "on_the_dopant_percent": 0.5, "split_in_the_minority_spin_between": [{"shift_eV": 0.027, "weight_percent": 65}, {"shift_eV": 0.124, "weight_percent": 22}, {"shift_eV": 0.186, "weight_percent": 12}], "minority_spin_over_majority_eV": 0.008}, "valence_edge": {"note": "It isn't well defined, since the dopant spreads its weight over levels that lie well apart.", "split_in_the_minority_spin_between": [{"shift_eV": -0.299, "weight_percent": 31}, {"shift_eV": 0.4, "weight_percent": 66}]}, "impurity_bands_in_the_gap": [{"spin": "minority", "range_at_its_few_k_points_eV": [0.03, 0.4], "on_the_dopant_percent": 19, "on_its_neighbours_percent": 18, "can_hold_electrons": 2}], "energies_looked_at_eV": [-1.0, 6.7], "notes": ["Its k-mesh is too coarse to give a wide band's mean level or filling, and may part one such band into several entries."]}, "r²SCAN, a meta-GGA": {"k_mesh": "5×5×5, through Γ", "spin": "It was started with a moment, and lost it.", "outcome": "Each dopant gives 1 free hole to the host's valence band, or 1.0×10²¹ cm⁻³.", "undoped_gap_eV": 2.605, "gap_change_eV": -0.134, "conduction_edge": {"shift_eV": 0.072, "weight_kept_percent": 99, "on_the_dopant_percent": 0.5, "split_between": [{"shift_eV": 0.026, "weight_percent": 62}, {"shift_eV": 0.116, "weight_percent": 23}, {"shift_eV": 0.212, "weight_percent": 13}]}, "valence_edge": {"shift_eV": 0.206, "weight_kept_percent": 77, "on_the_dopant_percent": 10.0, "split_between": [{"shift_eV": -0.356, "weight_percent": 20}, {"shift_eV": 0.208, "weight_percent": 77}]}, "free_holes": {"with_the_dopant": {"fermi_level_below_the_valence_edge_eV": 0.105, "fermi_level_below_the_conduction_edge_eV": 2.576, "optical_mass_in_electron_masses": 1.42, "unscreened_plasma_energy_eV": 0.99}, "undoped_in_a_uniform_background": {"gap_change_eV": 0.025, "fermi_level_below_the_valence_edge_eV": 0.162, "optical_mass_in_electron_masses": 1.08, "unscreened_plasma_energy_eV": 1.14}, "undoped_with_rigid_bands": {"fermi_level_below_the_valence_edge_eV": 0.163, "optical_mass_in_electron_masses": 1.08, "optical_mass_by_axis": {"across c": 1.11, "along c": 1.01}, "unscreened_plasma_energy_eV": 1.14, "states_at_the_fermi_level_per_eV_cm3": 9.3e+21}, "rigid_bands'_change_with_spin_orbit_coupling": {"fermi_level's_depth_eV": 0.004, "optical_mass_percent": 0}}, "band_at_the_fermi_surface": {"slope_over_the_undoped_band's": 0.76, "at_each_pair_of_k_points": [0.81, 0.72], "with_only_the_seven_nearest_put_down_to_the_array": 0.71, "with_the_array's_own_slowing": 0.59, "weight_kept_percent": 61, "on_the_dopant_percent": 14.0, "mostly_in_its_shell": "p", "on_the_replaced_atom_when_undoped_percent": 1.5}, "notes": ["It may also have a state with a moment, as another method does. Their energies weren't compared.", "The mass with the dopant is rough, and may change much with the cell, since the band keeps only 61% of its weight at the sampled k-points."]}, "TASK, a meta-GGA made for band gaps": {"k_mesh": "5×5×5, through Γ", "spin": "It was started with a moment, and the array's moments are all parallel. An edge's level is the two spins' mean.", "outcome": "Each dopant gives 1 free hole to the host's valence band, or 1.0×10²¹ cm⁻³.", "moment_bohr_magnetons": {"in_the_dopant's_sphere": 0.05, "in_its_neighbours'": 0.03}, "undoped_gap_eV": 2.954, "gap_change_eV": -0.152, "conduction_edge": {"shift_eV": 0.071, "weight_kept_percent": 99, "on_the_dopant_percent": 0.7, "split_in_the_minority_spin_between": [{"shift_eV": 0.029, "weight_percent": 65}, {"shift_eV": 0.131, "weight_percent": 29}], "minority_spin_over_majority_eV": 0.003}, "valence_edge": {"shift_eV": 0.223, "weight_kept_percent": 74, "on_the_dopant_percent": 11.0, "split_in_the_minority_spin_between": [{"shift_eV": -0.355, "weight_percent": 23}, {"shift_eV": 0.249, "weight_percent": 74}], "minority_spin_over_majority_eV": 0.052}, "free_holes": {"with_the_dopant": {"fermi_level_below_the_valence_edge_eV": 0.104, "fermi_level_below_the_conduction_edge_eV": 2.907, "optical_mass_in_electron_masses": 1.37, "unscreened_plasma_energy_eV": 1.01}, "undoped_in_a_uniform_background": {"gap_change_eV": 0.027, "fermi_level_below_the_valence_edge_eV": 0.167, "optical_mass_in_electron_masses": 1.02, "unscreened_plasma_energy_eV": 1.17}, "undoped_with_rigid_bands": {"fermi_level_below_the_valence_edge_eV": 0.168, "optical_mass_in_electron_masses": 1.02, "optical_mass_by_axis": {"across c": 1.06, "along c": 0.941}, "unscreened_plasma_energy_eV": 1.17, "states_at_the_fermi_level_per_eV_cm3": 9e+21}}, "band_at_the_fermi_surface": {"slope_over_the_undoped_band's": 0.76, "at_each_pair_of_k_points": [0.81, 0.72], "with_only_the_seven_nearest_put_down_to_the_array": 0.71, "with_the_array's_own_slowing": 0.59, "weight_kept_percent": 61, "on_the_dopant_percent": 14.0, "mostly_in_its_shell": "p", "on_the_replaced_atom_when_undoped_percent": 1.5}, "notes": ["The mass with the dopant is rough, and may change much with the cell, since the band keeps only 58% of its weight at the sampled k-points."]}, "LAK, a meta-GGA made for gaps and bonding": {"k_mesh": "5×5×5, through Γ", "spin": "It was started with a moment, and the array's moments are all parallel. An edge's level is the two spins' mean.", "outcome": "Each dopant gives 1 free hole to the host's valence band, or 1.0×10²¹ cm⁻³.", "undoped_gap_eV": 3.008, "gap_change_eV": -0.149, "conduction_edge": {"shift_eV": 0.068, "weight_kept_percent": 99, "on_the_dopant_percent": 0.5, "split_in_the_minority_spin_between": [{"shift_eV": 0.025, "weight_percent": 63}, {"shift_eV": 0.113, "weight_percent": 24}, {"shift_eV": 0.206, "weight_percent": 12}], "minority_spin_over_majority_eV": 0.001}, "valence_edge": {"shift_eV": 0.217, "weight_kept_percent": 74, "on_the_dopant_percent": 11.0, "split_in_the_minority_spin_between": [{"shift_eV": -0.346, "weight_percent": 23}, {"shift_eV": 0.237, "weight_percent": 74}], "minority_spin_over_majority_eV": 0.039}, "free_holes": {"with_the_dopant": {"fermi_level_below_the_valence_edge_eV": 0.103, "fermi_level_below_the_conduction_edge_eV": 2.962, "optical_mass_in_electron_masses": 1.44, "unscreened_plasma_energy_eV": 0.984}, "undoped_in_a_uniform_background": {"gap_change_eV": 0.026, "fermi_level_below_the_valence_edge_eV": 0.165, "optical_mass_in_electron_masses": 1.07, "unscreened_plasma_energy_eV": 1.14}, "undoped_with_rigid_bands": {"fermi_level_below_the_valence_edge_eV": 0.165, "optical_mass_in_electron_masses": 1.06, "optical_mass_by_axis": {"across c": 1.11, "along c": 0.988}, "unscreened_plasma_energy_eV": 1.14, "states_at_the_fermi_level_per_eV_cm3": 9.2e+21}}, "band_at_the_fermi_surface": {"slope_over_the_undoped_band's": 0.75, "at_each_pair_of_k_points": [0.8, 0.71], "with_only_the_seven_nearest_put_down_to_the_array": 0.7, "with_the_array's_own_slowing": 0.57, "weight_kept_percent": 59, "on_the_dopant_percent": 14.0, "mostly_in_its_shell": "p", "on_the_replaced_atom_when_undoped_percent": 1.5}, "notes": ["The mass with the dopant is rough, and may change much with the cell, since the band keeps only 57% of its weight at the sampled k-points."]}}, "run_times": ["PBEsol relaxation of a doped cell in VASP, 12 runs (72 atoms): 203 to 483 s each on 8 vCPUs (AMD EPYC).", "r²SCAN relaxation of a doped cell in VASP, 6 runs (72 to 96 atoms): 515 to 2,369 s each on 32 vCPUs (AMD EPYC).", "r²SCAN bands of the doped cell in VASP, 2 runs (96 atoms): 1,120 to 2,322 s each on 32 vCPUs (AMD EPYC, Intel Xeon).", "r²SCAN stress of the doped cell in VASP (96 atoms): 3,608 s on 32 vCPUs (AMD EPYC).", "r²SCAN stress of the undoped cell in VASP (96 atoms): 1,044 s on 32 vCPUs (AMD EPYC).", "r²SCAN bands of the undoped cell in VASP (96 atoms): 887 s on 32 vCPUs (AMD EPYC).", "r²SCAN bands of the undoped cell with carriers in a uniform background in VASP (96 atoms): 782 s on 32 vCPUs (AMD EPYC).", "TASK bands of the doped cell in VASP (96 atoms): 1,636 s on 32 vCPUs (AMD EPYC).", "TASK bands of the undoped cell in VASP (96 atoms): 1,209 s on 32 vCPUs (Intel Xeon).", "TASK bands of the undoped cell with carriers in a uniform background in VASP (96 atoms): 493 s on 32 vCPUs (AMD EPYC).", "LAK bands of the doped cell in VASP (96 atoms): 1,414 s on 32 vCPUs (AMD EPYC).", "LAK bands of the undoped cell in VASP (96 atoms): 671 s on 32 vCPUs (AMD EPYC).", "LAK bands of the undoped cell with carriers in a uniform background in VASP (96 atoms): 738 s on 32 vCPUs (AMD EPYC).", "HSE06 bands of the doped cell in VASP (96 atoms): 5,351 s on 32 vCPUs (AMD EPYC).", "HSE06 bands of the undoped cell in VASP (96 atoms): 3,278 s on 32 vCPUs (AMD EPYC).", "HSE06 bands of the undoped cell with carriers in a uniform background in VASP (96 atoms): 2,659 s on 32 vCPUs (AMD EPYC)."]}